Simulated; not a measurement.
{"formula": "Ti2Ta3W2", "space_group": "C2/m", "property": "electric field gradients and quadrupole couplings", "method": {"name": "r²SCAN", "program": "dft", "known_error": "In our tests on 74 crystals, 83 quadrupole couplings of various elements lay typically 10% from the measured ones, and within 25% four times in five, though small ones can be far off."}, "notes": ["The gradients are for atoms at rest. Vzz is the tensor's principal value of largest size. A coupling is the size of eQVzz/h, for the isotope's tabulated quadrupole moment Q (Stone, IAEA, INDC(NDS)-0833, 2021). A site's number counts its element's sites in the structure's order.", "Spin–orbit coupling is left out, which can move the gradients at and beside Ta and W. In our tests it moved some heavy elements' by next to nothing, and Bi's in Bi₂Se₃ by over half.", "We haven't compared a gradient at W with measurement, so the known error doesn't cover it."], "caution": "Some of these results are doubtful; see the notes after them.", "structure": {"cell": {"a": 10.205, "b": 3.238, "c": 7.309, "beta": 99.21}, "sites": [["Ti", "4i", 0.4184, 0, 0.2911], ["Ta", "2a", 0, 0, 0], ["Ta", "4i", 0.1453, 0, 0.4125], ["W", "4i", 0.2866, 0, 0.8664]], "relaxed_in": "r²SCAN", "starting_structure": "a calculated one from the Alexandria database"}, "values": {"sites": {"Ti": {"Vzz_1e21_V_per_m2": -0.76, "asymmetry": 0.77, "Vzz_axis": "at 36° to its shortest bond (to W)", "isotope": "49Ti", "quadrupole_coupling_size_MHz": 4.55, "highest_NQR_line_MHz": 0.912}, "Ta1": {"Vzz_1e21_V_per_m2": -17.7, "asymmetry": 0.1, "isotope": "181Ta", "quadrupole_coupling_size_MHz": 1357, "highest_NQR_line_MHz": 290}, "Ta2": {"Vzz_1e21_V_per_m2": 6.58, "asymmetry": 0.31, "isotope": "181Ta", "quadrupole_coupling_size_MHz": 504, "highest_NQR_line_MHz": 107}, "W": {"Vzz_1e21_V_per_m2": 10.5, "asymmetry": 0.34}}}, "ground_state": {"method": "r²SCAN", "program": "dft", "energy_above_hull_meV_per_atom": 69, "magnetic_order": "none"}, "notes_on_the_results": {"notes": ["At Ta1, Ta2 and W, a coarser mesh of k-points may change the gradient by up to a quarter, or by 0.04 × 10²¹ V/m² where it is small."]}, "run_times": {"this_property": ["r²SCAN single point with electric field gradients, 2 runs (7 atoms): 11 s (1,600 k-points) and 20 s (3,750 k-points) on 16 vCPUs (AMD EPYC)."]}}